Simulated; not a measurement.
{"formula": "YZn3P3", "space_group": "P6_3/mmc", "property": "infrared spectrum", "method": {"name": "r²SCAN, from the harmonic vibrations at Γ and the Born charges", "program": "dft", "known_error": "In our tests of r²SCAN on 200 measured infrared and Raman lines of 41 crystals, half of the frequencies were within 1.6% and nine in ten within 7%, soft ones worst, but no intensity was compared with a measurement."}, "notes": ["By symmetry, the optical modes are 2A1g + 2E1g + 4E2g, seen in Raman spectra alone; 4A2u + 4E1u, seen in infrared spectra alone; and 4B1g + 3B2u + 3E2u, seen in neither.", "Only a few kinds of bond are examined in naming a mode's motion, so it may also stretch others.", "The lines are at their harmonic, transverse frequencies, and a negative one is imaginary. Stability away from Γ wasn't calculated. Intensities are areas, averaged over directions and for a mole of the formula as it's written. A relative one has the largest as 100, and is null where symmetry forbids the line. Brackets give the direction of the field that is absorbed. Only the main shares of the kinetic energy are given."], "caution": "Some of these results are doubtful; see the notes after them.", "values": {"infrared_active_lines": 8, "strongest_line_cm-1": 253, "its_intensity_km_per_mol": 2392, "total_intensity_km_per_mol": 4259, "highest_polar_longitudinal_frequency_cm-1": 372, "lines": [{"frequency_cm-1": -14, "symmetry": "E1u (⊥ c)", "relative_intensity": 0, "raman_active": false, "kinetic_energy": "Zn 63%, P 31%"}, {"frequency_cm-1": -12, "symmetry": "E2g", "relative_intensity": null, "raman_active": true, "kinetic_energy": "Zn 66%, P 34%"}, {"frequency_cm-1": 38, "symmetry": "E2u", "relative_intensity": null, "raman_active": false, "kinetic_energy": "Zn 44%, Y 35%, P 21%"}, {"frequency_cm-1": 41, "symmetry": "A2u (∥ c)", "relative_intensity": 4, "raman_active": false, "kinetic_energy": "Zn 89%"}, {"frequency_cm-1": 51, "symmetry": "B1g", "relative_intensity": null, "raman_active": false, "kinetic_energy": "Zn 100%"}, {"frequency_cm-1": 79, "symmetry": "E2g", "relative_intensity": null, "raman_active": true, "kinetic_energy": "Zn 88%"}, {"frequency_cm-1": 89, "symmetry": "E1g", "relative_intensity": null, "raman_active": true, "kinetic_energy": "Zn 88%"}, {"frequency_cm-1": 96, "symmetry": "B2u", "relative_intensity": null, "raman_active": false, "kinetic_energy": "Y 54%, P 25%, Zn 22%"}, {"frequency_cm-1": 103, "symmetry": "B1g", "relative_intensity": null, "raman_active": false, "kinetic_energy": "Zn 77%, P 23%"}, {"frequency_cm-1": 117, "symmetry": "E1u (⊥ c)", "relative_intensity": 2, "raman_active": false, "kinetic_energy": "Y 63%, Zn 37%"}, {"frequency_cm-1": 119, "symmetry": "E2u", "relative_intensity": null, "raman_active": false, "kinetic_energy": "Y 57%, Zn 43%"}, {"frequency_cm-1": 167, "symmetry": "A2u (∥ c)", "relative_intensity": 0, "raman_active": false, "kinetic_energy": "Y 43%, Zn 39%, P 17%"}, {"frequency_cm-1": 173, "symmetry": "A1g", "relative_intensity": null, "raman_active": true, "kinetic_energy": "Zn 93%"}, {"frequency_cm-1": 197, "symmetry": "B2u", "relative_intensity": null, "raman_active": false, "kinetic_energy": "Zn 76%, Y 22%"}, {"frequency_cm-1": 219, "symmetry": "A2u (∥ c)", "relative_intensity": 55, "raman_active": false, "kinetic_energy": "P 64%, Y 25%"}, {"frequency_cm-1": 252, "symmetry": "E2u", "relative_intensity": null, "raman_active": false, "kinetic_energy": "P 79%", "motion": "stretches Zn–P"}, {"frequency_cm-1": 253, "symmetry": "E1u (⊥ c)", "relative_intensity": 100, "raman_active": false, "kinetic_energy": "P 78%", "motion": "stretches Zn–P"}, {"frequency_cm-1": 272, "symmetry": "E2g", "relative_intensity": null, "raman_active": true, "kinetic_energy": "P 88%", "motion": "stretches Zn–P"}, {"frequency_cm-1": 272, "symmetry": "E1g", "relative_intensity": null, "raman_active": true, "kinetic_energy": "P 88%", "motion": "stretches Zn–P"}, {"frequency_cm-1": 278, "symmetry": "A1g", "relative_intensity": null, "raman_active": true, "kinetic_energy": "P 93%"}, {"frequency_cm-1": 278, "symmetry": "B1g", "relative_intensity": null, "raman_active": false, "kinetic_energy": "P 93%"}, {"frequency_cm-1": 295, "symmetry": "B2u", "relative_intensity": null, "raman_active": false, "kinetic_energy": "P 74%, Y 24%"}, {"frequency_cm-1": 341, "symmetry": "A2u (∥ c)", "relative_intensity": 4, "raman_active": false, "kinetic_energy": "P 85%", "motion": "stretches Zn–P"}, {"frequency_cm-1": 350, "symmetry": "B1g", "relative_intensity": null, "raman_active": false, "kinetic_energy": "P 84%, Zn 16%", "motion": "stretches Zn–P"}, {"frequency_cm-1": 358, "symmetry": "E1u (⊥ c)", "relative_intensity": 13, "raman_active": false, "kinetic_energy": "P 66%, Zn 34%", "motion": "stretches Zn–P"}, {"frequency_cm-1": 358, "symmetry": "E2g", "relative_intensity": null, "raman_active": true, "kinetic_energy": "P 66%, Zn 34%", "motion": "stretches Zn–P"}]}, "structure": {"cell": {"a": 3.972, "c": 19.798}, "sites": [["Y", "2a", 0, 0, 0], ["Zn", "2c", "1/3", "2/3", 0.25], ["Zn", "4f", "1/3", "2/3", 0.629], ["P", "2d", "1/3", "2/3", 0.75], ["P", "4f", "1/3", "2/3", 0.0848]], "relaxed_in": "r²SCAN", "starting_structure": "a calculated one from the Materials Project"}, "ground_state": {"method": "r²SCAN", "program": "dft", "energy_above_hull_meV_per_atom": 0, "magnetic_order": "none"}, "notes_on_the_results": {"notes": ["The Born charges, as means over directions and each element's atoms, are 3.94 for Y, 1.97 for Zn and −3.28 for P. A line's dipole needn't follow from the mean Born charges, since their principal values run from 1.52 to 2.62 for Zn and from −3.97 to −2.00 for P.", "The lowest vibration at Γ, at 14i cm⁻¹, is too near zero to tell whether the crystal would distort.", "The remaining notes are on the crystal's structure and ground state.", "In r²SCAN, a gap as narrow as this crystal's is often half the real one, or less."]}, "run_times": {"this_property": ["r²SCAN DFPT Γ-point phonons, permittivity and Born charges with their ground state (14 atoms, 128 k-points, 432-point k-mesh for the density and further k-points of its own for the field's response): 83 s on 16 vCPUs (AMD EPYC).", "r²SCAN DFPT Γ-point phonons with their ground state (14 atoms, 441 k-points): 86 s on 16 vCPUs (AMD EPYC).", "Together these used 45 vCPU-minutes."]}}